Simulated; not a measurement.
{"formula": "Cr3Ni3Rh2", "space_group": "Immm", "property": "magnetocrystalline anisotropy and orbital moments", "method": {"name": "r²SCAN with spin–orbit coupling, in the projected form, by second variation, summed by tetrahedra", "program": "dft", "known_error": "On 20 ferromagnetic metals in our tests, given their measured structures and orders, it had the measured easy direction for 16 and the anisotropy constant within a factor of two for 10, but another order can reverse its sign. r²SCAN has no unique form for spins that can tilt. On 60 random magnets with small cells, in the DFT code but with smearing, older PAW data and coarser k-meshes, the spin–orbit part in its multicollinear form, which we trust less, differed from the projected form's by a median of 21%, and had the other sign for 6. In the projected form, second variation came within 10% of self-consistent runs for 56 of the 58 of those that had both."}, "notes": ["The anisotropy is for 0 K, and includes the dipolar energy. We haven't tested the orbital moments against measurements.", "The remaining notes are on the crystal's structure and ground state.", "r²SCAN puts the magnetic metals Cr, Fe and Co too low in energy beside many of their compounds, so one that has been made can seem unstable, most of all where that element is among its competing phases.", "r²SCAN can give a metal moments that are too large, or that the real one lacks, and can choose the wrong order.", "r²SCAN's large moments on Cr made several metals' volumes over 5% too large in our tests."], "values": {"anisotropy_constant_MJ_per_m3": 0.69, "anisotropy_energy_meV_per_magnetic_atom": 0.14, "easy_axis": "a", "hard_axis": "c", "direction_is_clear_of_the_k_point_error": true, "orbital_moments_μB": {"spins along a": {"Cr1": 0.004, "Cr2": 0.006, "Ni1": 0.011, "Ni2": 0.009, "Rh": 0.01}, "spins along b": {"Cr1": -0.008, "Cr2": 0.008, "Ni1": 0.019, "Ni2": 0.006, "Rh": 0.009}}}, "structure": {"cell": {"a": 3.683, "b": 3.715, "c": 14.381}, "sites": [["Cr", "2a", 0, 0, 0], ["Cr", "4j", 0.5, 0, 0.1236], ["Ni", "2c", 0.5, 0.5, 0], ["Ni", "4j", 0.5, 0, 0.3801], ["Rh", "4i", 0, 0, 0.2515]], "relaxed_in": "r²SCAN", "starting_structure": "a calculated one from the Alexandria database"}, "ground_state": {"method": "r²SCAN", "program": "dft", "energy_above_hull_meV_per_atom": 60, "magnetic_order": "antiferromagnetic"}, "notes_on_the_results": {"notes": ["In the calculated order, spins are opposed in all of the Cr1–Cr2 pairs at 2.56 Å and in none of the Cr2–Cr2 pairs at 3.55 Å. An element's sites are numbered as they come in the structure. The real crystal's pattern can be another.", "Spin–orbit coupling is added to the collinear state by second variation. In r²SCAN the spin moments within atomic spheres are Cr1 ±2.68, Cr2 ±2.66, Ni1 ±0.36, Ni2 ±0.24, Rh ±0.04 μB. The magnetic atoms are taken to be those of Cr1 and Cr2.", "The easiest direction is a. Spins along b cost 0.141 meV per magnetic atom more, and along c, the hardest, 0.222. The barrier between the first two is K = 0.69 MJ/m³, to within about 0.06 from the k-points and how they are summed.", "In meV per magnetic atom, the energy along b less that along a is made of +0.212 from spin–orbit coupling in second variation with smearing, −0.026 from removing the smearing and −0.045 from the dipolar fields between the atoms (without a sample's shape). Half the change in each element's spin–orbit energy is Cr +0.015, Ni +0.061, Rh +0.129. That splits what two elements cause together equally between them, and would add up to the first part if second order were exact.", "Orbital moments are means over a site's atoms, projected on orthogonalised (Löwdin) atomic orbitals, in second variation, and positive where parallel to the atom's spin.", "The dipolar part is summed over the spin density of the run without spin–orbit coupling. It leaves out each atom's field on itself, taking an atom to be all the points that lie nearest to it.", "In its projected form, r²SCAN sees the spin density only along the direction that is being tested, so a tilt of the spins away from that direction has no exchange field.", "The finest k-mesh has 5,400 points. The directions' energies are summed on it by tetrahedra, which have no smearing but converge more slowly with the k-mesh. The density, the spin and orbital moments and the elements' shares have a Gaussian smearing of 0.1 eV. The PAW data and the cutoff, of 528 eV, are the defaults of the DFT code."]}, "run_times": {"this_property": ["r²SCAN single point (16 atoms, 200 k-points, spin-polarised): 92 s on 8 vCPUs (Intel Xeon).", "NumPy and SciPy, dipolar sum over the spin density: 10 s on 8 vCPUs (Intel Xeon).", "r²SCAN single point with force-theorem magnetic anisotropy, continued from the converged state, 2 runs (16 atoms, 200 k-points, spin-polarised): 22 min (1,600-point k-mesh for the non-self-consistent bands) and 30 min (5,400-point k-mesh for the non-self-consistent bands) on 8 vCPUs (Intel Xeon).", "Together these used 7.2 vCPU-hours."]}}